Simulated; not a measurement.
{"formula": "ZrNb2Te6", "space_group": "C2/m", "property": "relaxed structure and formation energy", "method": {"name": "r²SCAN+rVV10", "program": "dft", "known_error": "On layered crystals in our tests, it missed measured formation enthalpies by 0.08 eV per atom and volumes by 1.9% on average. Its competing phases and elements may have used any of our builds. Put on one zero, their energies agreed within 0.13 meV per atom in nine of ten, but about one magnetic run in fifty ended in another state."}, "notes": ["The values with spin–orbit coupling rest on a further run, with no atom moved and the spins started along c. All the others leave it out.", "The hull is built from a list of measured and predicted phases of these elements, in the same method. Most of those were relaxed by a learned potential and then loosely by DFT, which in a few left the potential's cell as it was.", "In our tests the cohesive energies of 22 transition metals missed by 0.4 eV per atom on average, and a compound carries its elements' errors in proportion.", "The states at the Fermi level are averaged over about 0.1 eV.", "A label such as Te1 counts that element's sites, in the structure's order.", "The formation energy is relative to ω-Zr (lower in r²SCAN+rVV10 than its usual form), bcc Nb and trigonal Te.", "Our list of phases has no other structure of this formula, so none was compared."], "caution": "Some of these results are doubtful; see the notes after them.", "structure": {"cell": {"a": 14.952, "b": 3.741, "c": 9.527, "beta": 108.56}, "sites": [["Zr", "2a", 0, 0, 0], ["Nb", "4i", 0.3534, 0, 0.6986], ["Te", "4i", 0.0116, 0, 0.3123], ["Te", "4i", 0.2984, 0, 0.3764], ["Te", "4i", 0.3492, 0, 0.9816]], "relaxed_in": "r²SCAN+rVV10", "before_relaxation": {"source": "a calculated one, made by putting other elements into a structure from the Materials Project or the Crystallography Open Database and relaxing it with the learned potential PET-OMat", "space_group": "C2/m", "cell": {"a": 15.302, "b": 3.697, "c": 9.499, "beta": 109.18}, "sites": [["Zr", "2a", 0, 0, 0], ["Nb", "4i", 0.3591, 0, 0.7067], ["Te", "4i", 0.0101, 0, 0.3152], ["Te", "4i", 0.2926, 0, 0.3787], ["Te", "4i", 0.3502, 0, 0.9881]]}}, "values": {"formation_energy_eV_per_atom": -0.659, "energy_above_hull_meV_per_atom": 58, "cohesive_energy_eV_per_atom": 4.5, "band_gap_eV": 0.0, "states_at_fermi_level_per_eV_per_atom": 0.27, "unenhanced_sommerfeld_coefficient_mJ_per_K2_per_mol_of_atoms": 0.63, "density_g_per_cm3": 6.85, "volume_Å3_per_atom": 28.06, "magnetic_order": "antiferromagnetic", "kind_of_order_is_decided_in_this_method": true, "net_moment_μB_per_formula_unit": 0.0, "formation_energy_with_spin_orbit_eV_per_atom": -0.657, "band_gap_with_spin_orbit_eV": 0.0, "states_at_fermi_level_with_spin_orbit_per_eV_per_atom": 0.29, "dimensions_of_bonding": 2, "is_polar": false, "nearest_neighbours_Å": {"Nb–Te": 2.72, "Zr–Te": 2.89}, "neighbours": {"Zr": "6 Te (4 at 2.89 and 2 at 2.93 Å), 4 Nb at 3.54 Å and 2 Zr at 3.74 Å [ZrTe₆ octahedron, angles 81 to 99°]", "Nb": "6 Te at 2.72 to 2.91 Å and 2 Zr at 3.54 Å [NbTe₆ octahedron, angles 78 to 106°]", "Te1": "2 Nb at 2.78 Å and 1 Zr at 2.93 Å", "Te2": "3 Nb (2 at 2.85 and 1 at 2.91 Å)", "Te3": "1 Nb at 2.72 Å and 2 Zr at 2.89 Å"}, "shortest_distances_of_other_pairs_Å": {"Nb–Nb": 3.74}, "lowest_mixture_of_other_formulas": [{"formula": "NbTe2", "space_group": "C2/m", "share_of_atoms": 0.667, "formation_energy_eV_per_atom": -0.547, "structure_is_from": "the Materials Project"}, {"formula": "ZrTe2", "space_group": "P-3m1", "share_of_atoms": 0.333, "formation_energy_eV_per_atom": -1.057, "structure_is_from": "the Materials Project"}], "energy_above_that_mixture_meV_per_atom": 58}, "notes_on_the_results": {"notes": ["DFT reaches this structure both by itself and after a learned potential has taken the relaxation's first steps. No distortion of lower symmetry was looked for, except any that an order of spins or orbitals brings, so the crystal may be unstable against one.", "Through its 6 Te, Zr shares edges with 2 Zr and 4 Nb. Through its 6 Te, Nb shares edges with 2 Zr and 4 Nb.", "The strongest bonds, judged by their lengths, form layers, and the shortest contact between those is Te–Te at 3.62 Å.", "Only some starts reach its moments, and DFT often gives such a metal moments that the real one lacks, so this one's may not be real.", "It has no gap, as the valence and conduction bands overlap, by at least 0.26 eV.", "With spin–orbit coupling it has no gap, as the valence and conduction bands overlap by at least 0.21 eV. Without it there is none, as they overlap by at least 0.26 eV. The two overlaps come from different k-points, so a change in them needn't all be the coupling's."]}, "run_times": {"relaxation_and_ground_state": ["The learned potential PET-MAD, first guess at the structure, which DFT may not use (9 atoms): 14 s on 4 vCPUs (Intel Xeon).", "r²SCAN+rVV10 single point, 17 runs: from 7 s (9 atoms, 36 k-points, spin-polarised) to 3.6 min (18 atoms, 80 k-points, spin-polarised, light settings) on 4 vCPUs, summing to 10 min.", "r²SCAN+rVV10 single point, 3 runs (18 atoms, spin-polarised, light settings): from 24 s to 36 s (both of those: 80 k-points) on 16 vCPUs (AMD EPYC), summing to 91 s.", "r²SCAN+rVV10 single point, 3 runs (18 atoms, spin-polarised, light settings): from 3 s (72 k-points) to 4 s (80 k-points) on one H100 GPU, summing to 10 s.", "r²SCAN+rVV10 relaxation, 4 runs (9 atoms): from 11 s (60 k-points, 6 steps) to 2.0 min (144 k-points, spin-polarised, 9 steps) on 4 vCPUs (Intel Xeon 6975P-C), summing to 3.1 min.", "r²SCAN+rVV10 relaxation, 2 runs (9 atoms): 4 s (480 k-points, 5 steps) and 6 s (144 k-points, spin-polarised, 9 steps) on one H100 GPU.", "r²SCAN+rVV10 relaxation, 3 runs: from 35 s (9 atoms, 432 k-points, 5 steps) to 88 s (18 atoms, 80 k-points, spin-polarised, 7 steps) on 16 vCPUs (AMD EPYC), summing to 3.4 min.", "r²SCAN+rVV10 single point (36 atoms, 48 k-points, spin-polarised, light settings): 2.5 min on 16 vCPUs (AMD EPYC).", "r²SCAN+rVV10 single point with band energies, 3 runs (18 atoms, 240 k-points, spin-polarised): from 60 s (bands at 45 k-points) to 3.8 min (bands at 274 k-points) on 16 vCPUs (AMD EPYC), summing to 6.4 min.", "r²SCAN+rVV10 single point with density of states (18 atoms, 45 k-points, 360-point k-mesh for the density of states, spin-polarised): 5 s on one H100 GPU.", "r²SCAN+rVV10+SOC single point with density of states (18 atoms, 45 k-points, 360-point k-mesh for the density of states): 71 s on one H100 GPU.", "r²SCAN+rVV10+SOC single point with band energies (18 atoms, 45 k-points, bands at 16 k-points): 7.3 min on 16 vCPUs (AMD EPYC).", "Together these used 6.5 vCPU-hours and 96 s of an H100."]}}